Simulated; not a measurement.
{"formula": "MgZr2As2", "space_group": "P4/mbm", "property": "plasma frequency and Fermi velocity", "method": {"name": "r²SCAN", "program": "The DFT code and BoltzTraP2 26.3.1", "known_error": "In our tests on 28 metals, its plasma frequencies missed the measured ones by 13% in the median and were mostly too high, most of all in the magnets Fe and FeSn, at 1.7 and 2.6 times the measured."}, "notes": ["BoltzTraP2 interpolated the bands from 120 irreducible k-points. The sums over the Fermi surface are at 300 K, without spin–orbit coupling. The plasma frequency is Drude's, unscreened. All electrons are taken to have one mean free path λ, which isn't calculated. Correlations that make electrons heavier are left out."], "caution": "Some of these results are doubtful; see the notes after them.", "structure": {"cell": {"a": 7.343, "c": 3.606}, "sites": [["Mg", "2a", 0, 0, 0], ["Zr", "4h", 0.1448, 0.6448, 0.5], ["As", "4g", 0.3496, 0.8496, 0]], "relaxed_in": "r²SCAN", "starting_structure": "a calculated one from the Alexandria database"}, "values": {"plasma_frequency_eV": 1.28, "rms_fermi_velocity_1e5_m_per_s": 2.32, "resistivity_times_mean_free_path_1e-16_ohm_m2": 80.6}, "ground_state": {"method": "r²SCAN", "program": "dft", "energy_above_hull_meV_per_atom": 106, "magnetic_order": "none"}, "notes_on_the_results": {"notes": ["On their own k-mesh, these sums have 0.23 states per eV and atom at the Fermi level.", "The resistivity times λ is 84.0 × 10⁻¹⁶ Ω m² in the ab plane and 74.6 along c, with a harmonic mean of 80.6.", "In this method it has few carriers, whose number rests on a slight overlap of the bands, so these figures are only rough."]}, "run_times": {"this_property": ["r²SCAN single point with band energies (10 atoms, 224 k-points, bands at 54 k-points): 12 s on 4 vCPUs (AMD EPYC).", "r²SCAN single point with band energies, 2 runs (10 atoms, 224 k-points): 5 s (bands at 120 k-points) and 7 s (bands at 320 k-points) on 16 vCPUs (AMD EPYC).", "BoltzTraP2, band interpolation and Boltzmann transport, 2 runs (10 atoms, 4 bands): 2 s (54 irreducible k-points) and 2 s (120 irreducible k-points) on 4 vCPUs (AMD EPYC).", "Together these used 4.3 vCPU-minutes."]}}